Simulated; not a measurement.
{"formula": "TaIr3In2", "space_group": "P4/mmm", "property": "relaxed structure and formation energy", "method": {"name": "r²SCAN", "program": "our DFT code", "known_error": "On alloys and other crystals with few anions or none in our tests, it missed measured formation enthalpies by 0.05 eV per atom and volumes by 1.5% on average. Its competing phases and elements may have used any of our builds. Put on one zero, their energies agreed within 0.13 meV per atom in nine of ten, but about one magnetic run in fifty ended in another state."}, "notes": ["The values with spin–orbit coupling rest on a further run, with no atom moved. All the others leave it out. In our tests on six compounds, our DFT code and VASP differed by 0.01 eV per atom on average in the coupling's effect on the formation energy.", "The hull is built from a list of measured and predicted phases of these elements, in the same method. Most of those were relaxed by a learned potential and then loosely by DFT, which in a few left the potential's cell as it was.", "In our tests the cohesive energies of 22 transition metals missed by 0.4 eV per atom on average, and a compound carries its elements' errors in proportion.", "The states at the Fermi level are averaged over about 0.1 eV.", "A label such as Ir1 counts that element's sites, in the structure's order.", "The formation energy is relative to bcc Ta, fcc Ir and tetragonal In.", "Our list of phases has no other structure of this formula, so none was compared."], "structure": {"cell": {"a": 2.986, "c": 11.119}, "sites": [["Ta", "1a", 0, 0, 0], ["Ir", "1d", 0.5, 0.5, 0.5], ["Ir", "2h", 0.5, 0.5, 0.1581], ["In", "2g", 0, 0, 0.3351]], "relaxed_in": "r²SCAN", "before_relaxation": {"source": "a guess, made by putting other elements into a known structure and scaling its cell", "space_group": "P4/mmm", "cell": {"a": 3.082, "c": 10.672}, "sites": [["Ta", "1a", 0, 0, 0], ["Ir", "1d", 0.5, 0.5, 0.5], ["Ir", "2h", 0.5, 0.5, 0.1892], ["In", "2g", 0, 0, 0.3438]]}}, "values": {"formation_energy_eV_per_atom": -0.354, "energy_above_hull_meV_per_atom": 173, "cohesive_energy_eV_per_atom": 6.04, "band_gap_eV": 0.0, "states_at_fermi_level_per_eV_per_atom": 0.54, "unenhanced_sommerfeld_coefficient_mJ_per_K2_per_mol_of_atoms": 1.27, "density_g_per_cm3": 16.54, "volume_Å3_per_atom": 16.52, "magnetic_order": "none", "formation_energy_with_spin_orbit_eV_per_atom": -0.34, "band_gap_with_spin_orbit_eV": 0.0, "states_at_fermi_level_with_spin_orbit_per_eV_per_atom": 0.54, "dimensions_of_bonding": 3, "is_polar": false, "nearest_neighbours_Å": {"Ta–Ir": 2.75, "Ir–In": 2.8}, "neighbours": {"Ta": "8 Ir at 2.75 Å and 4 Ta at 2.99 Å [cuboctahedron]", "Ir1": "8 In at 2.80 Å and 4 Ir at 2.99 Å [cuboctahedron]", "Ir2": "4 Ta at 2.75 Å, 4 In at 2.89 Å and 4 Ir at 2.99 Å [cuboctahedron]", "In": "8 Ir (4 at 2.80 and 4 at 2.89 Å) and 4 In at 2.99 Å [cuboctahedron]"}, "shortest_distances_of_other_pairs_Å": {"Ta–In": 3.73}, "lowest_mixture_of_other_formulas": [{"formula": "IrIn3", "space_group": "Pnma", "share_of_atoms": 0.444, "formation_energy_eV_per_atom": -0.269, "structure_is_from": "the Materials Project"}, {"formula": "TaIr2", "space_group": "I4_1/amd", "share_of_atoms": 0.333, "formation_energy_eV_per_atom": -0.723, "structure_is_from": "our own calculations"}, {"formula": "TaIr3", "space_group": "Pm-3m", "share_of_atoms": 0.222, "formation_energy_eV_per_atom": -0.751, "structure_is_from": "the Materials Project"}], "energy_above_that_mixture_meV_per_atom": 173}, "notes_on_the_results": {"notes": ["DFT reaches this structure both by itself and after a learned potential has taken the relaxation's first steps. No distortion of lower symmetry was looked for, except any that an order of spins or orbitals brings, so the crystal may be unstable against one.", "No lower state came from starting with parallel or opposed spins."]}, "run_times": {"relaxation_and_ground_state": ["The learned potential PET-MAD, first guess at the structure, which DFT may not use (6 atoms): 14 s on 4 vCPUs (AMD EPYC).", "Our DFT code, r²SCAN single point, 13 runs: from 5 s (6 atoms, 98 k-points, spin-polarised) to 26 s (12 atoms, 200 k-points, spin-polarised, light settings) on 4 vCPUs (AMD EPYC), summing to 2.6 min.", "Our DFT code, r²SCAN relaxation, 3 runs (6 atoms, 6 steps): from 16 s to 22 s (both of those: 144 k-points, spin-polarised) on 4 vCPUs (AMD EPYC), summing to 57 s.", "Our DFT code, r²SCAN relaxation, 3 runs (6 atoms): from 10 s (864 k-points, 4 steps) to 12 s (392 k-points, spin-polarised, 5 steps) on 16 vCPUs (AMD EPYC), summing to 33 s.", "Our DFT code, r²SCAN single point with band energies (6 atoms, 486 k-points, bands at 207 k-points): 17 s on 4 vCPUs (AMD EPYC).", "Our DFT code, r²SCAN single point with density of states (6 atoms, 200 k-points, 1,600-point k-mesh for the density of states): 12 s on 4 vCPUs (AMD EPYC).", "Our DFT code, r²SCAN+SOC single point with density of states (6 atoms, 200 k-points, 1,600-point k-mesh for the density of states): 13 s on 16 vCPUs (AMD EPYC).", "Together these used 29 vCPU-minutes."]}}